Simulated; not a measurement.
{"formula": "Ba3Mo2O8", "space_group": "C2", "property": "lattice thermal conductivity", "of": {"temperature_K": 300}, "method": {"name": "the phonons' Boltzmann equation by relaxation times, with three-phonon and isotope scattering but none by spins, and wave-like tunnelling between branches, on forces from r²SCAN+U", "program": "The DFT code and phono3py 4.13, with our own scripts for the force constants", "known_error": "In our tests near 300 K, some in PBEsol, crystals that were too anharmonic for this method or had imaginary modes came out at 0.3 to 4 times the measured value."}, "notes": ["Those differ slightly, which adds to the error of any difference between the runs, and can by itself fail a check.", "The crystal is taken as perfectly ordered, and any mixing of its elements on one kind of site, as in a solid solution, would usually lower the conductivity, and greatly if their masses differ widely.", "The forces are those of the antiferromagnetic state that was calculated, at 0 K. Heat that the spins carry is left out, and so is their scattering of phonons. That scattering would lower the lattice's part, above all where the spins are disordered. In our test at 300 K, MnF₂, MnO and MnTe, and NiO and Fe₂O₃ with a U, came out at 0.7 to 1.4 times their measured conductivities, but Cr₂O₃ at 3.4 times.", "An element's sites are numbered in the order in which the structure lists them.", "Wavevectors q are in the reciprocal axes of the conventional cell.", "The remaining notes are on the crystal's structure and ground state.", "The gap in r²SCAN+U may be too narrow, but a U on Mo or W can also open a gap in a crystal that is really a metal.", "r²SCAN+U can choose the wrong magnetic order, or give one to a crystal that really has none.", "A U can give moments to a compound with one d electron that really has none, as it does the metal SrVO₃, and VO₂, whose ions really pair.", "With a U, an order of the d orbitals can distort a crystal far more than it really does."], "caution": "Some of these results are doubtful; see the notes after them.", "structure": {"cell": {"a": 10.433, "b": 5.952, "c": 7.898, "beta": 116.34}, "sites": [["Ba", "2a", 0, 0, 0], ["Ba", "4c", 0.2041, 0.9668, 0.6057], ["Mo", "4c", 0.0984, 0.4679, 0.7875], ["O", "4c", 0.0129, 0.7207, 0.298], ["O", "4c", 0.0341, 0.2411, 0.3117], ["O", "4c", 0.1926, 0.369, 0.0314], ["O", "4c", 0.2319, 0.4694, 0.6945]], "relaxed_in": "r²SCAN+U (U = 2.7 eV on Mo)", "starting_structure": "a calculated one from the Open Quantum Materials Database"}, "values": {"conductivity_W_per_m_K": null}, "ground_state": {"method": "r²SCAN+U", "program": "dft", "energy_above_hull_meV_per_atom": 73, "magnetic_order": "antiferromagnetic"}, "notes_on_the_results": {"notes": ["The conductivity isn't settled, since the fitted force constants give imaginary phonons, among them one of 23i cm⁻¹ at q = (1/5, 0, 2/7) (in the Brillouin zone of C2), with 61% of its kinetic energy on O (18% on O3 and 16% on O4) and 29% on Ba (27% on Ba2), so the crystal may be unstable at 0 K in this method, though the error from the fit or the k-points can be as large in a soft mode.", "With the imaginary modes simply left out, phono3py gives 0.75 W/(m K) at 300 K, as a mean over directions, with principal values from 0.73 to 0.79. That is by relaxation times and tunnelling, and without four-phonon scattering. It may be far off, and counts as no value. In our test in DFT, five real crystals with modes of up to 110i cm⁻¹ came out at 0.3 to 1.9 times their measured conductivities.", "A separate calculation of its harmonic spectrum, by frozen waves, found no imaginary mode at its own wavevectors.", "The remaining notes are on the crystal's structure and ground state.", "The crystal's relaxation began in space group R-3m with 13 atoms in the primitive cell, and didn't keep that symmetry."]}, "run_times": {"this_property": ["Drawing of randomly displaced supercells: 3 s on 4 vCPUs (AMD EPYC).", "r²SCAN+U single point, 43 runs (spin-polarised): from 43 s (78 atoms, 6 k-points) to 8.9 min (130 atoms, 9 k-points) on 16 vCPUs, summing to 2.0 h.", "r²SCAN+U single point, 15 runs (spin-polarised): from 1.8 min (104 atoms, 3 k-points) to 12 min (78 atoms, 12 k-points) on 4 vCPUs, summing to 70 min.", "r²SCAN+U single point, 7 runs (spin-polarised): from 5 s (130 atoms, 4 k-points) to 10 s (130 atoms, 6 k-points) on one H100 GPU, summing to 42 s.", "r²SCAN+U single point, 8 runs (130 atoms, spin-polarised): from 6.8 min (3 k-points) to 28 min (6 k-points) on 16 vCPUs, summing to 2.1 h.", "r²SCAN+U single point (130 atoms, 6 k-points, spin-polarised): 29 s on one H100 GPU.", "PBEsol+U single point, 3 runs (26 atoms, spin-polarised): from 15 s (24 k-points) to 99 s (98 k-points) on 4 vCPUs (Intel Xeon), summing to 2.4 min.", "PBEsol+U search for the lowest filling of the orbitals (26 atoms, 9 k-points, spin-polarised, light settings): 80 s on 4 vCPUs (AMD EPYC 9R14).", "PBEsol+U relaxation (26 atoms, 24 k-points, spin-polarised, 9 steps): 66 s on 4 vCPUs (Intel Xeon 6975P-C).", "PBEsol+U single point with band energies (26 atoms, 98 k-points, bands at 52 k-points, spin-polarised): 33 s on 16 vCPUs (AMD EPYC).", "PBEsol+U single point with band energies (26 atoms, 98 k-points, bands at 48 k-points, spin-polarised): 94 s on 4 vCPUs (AMD EPYC 9R45).", "PBEsol+U DFPT permittivity and Born charges with their ground state (26 atoms, 36 k-points, 48-point k-mesh for the field's response in a reduced basis, spin-polarised): 6.2 min on 16 vCPUs (AMD EPYC).", "phono3py, harmonic phonons, after a fit of force constants to given forces (13 atoms, 630 q-points): 4.0 min on 16 vCPUs (AMD EPYC).", "phono3py, phonon Boltzmann transport by relaxation times with three-phonon scattering, after a fit of force constants to given forces (13 atoms, 630 q-points): 5.4 min on 16 vCPUs (AMD EPYC).", "Together these used 75 vCPU-hours and 71 s of an H100."]}}